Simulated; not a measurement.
{"formula": "ScMg4Cu5", "space_group": "P4/mmm", "property": "electric field gradients and quadrupole couplings", "method": {"name": "r²SCAN", "program": "dft", "known_error": "In our tests on 74 crystals, 83 quadrupole couplings of various elements lay typically 10% from the measured ones, and within 25% four times in five, though small ones can be far off."}, "notes": ["The gradients are for atoms at rest. Vzz is the tensor's principal value of largest size. A coupling is the size of eQVzz/h, for the isotope's tabulated quadrupole moment Q (Stone, IAEA, INDC(NDS)-0833, 2021). A site's number counts its element's sites in the structure's order."], "caution": "Some of these results are doubtful; see the notes after them.", "structure": {"cell": {"a": 3.143, "c": 15.789}, "sites": [["Sc", "1a", 0, 0, 0], ["Mg", "2g", 0, 0, 0.2051], ["Mg", "2g", 0, 0, 0.4024], ["Cu", "1d", 0.5, 0.5, 0.5], ["Cu", "2h", 0.5, 0.5, 0.1049], ["Cu", "2h", 0.5, 0.5, 0.306]], "relaxed_in": "r²SCAN", "starting_structure": "a calculated one from the Alexandria database"}, "values": {"sites": {"Sc": {"Vzz_1e21_V_per_m2": -0.71, "asymmetry": 0.0, "isotope": "45Sc", "quadrupole_coupling_size_MHz": 3.8, "highest_NQR_line_MHz": 0.814}, "Mg1": {"Vzz_1e21_V_per_m2": -0.23, "asymmetry": 0.0, "isotope": "25Mg", "quadrupole_coupling_size_MHz": 1.11, "highest_NQR_line_MHz": 0.332}, "Mg2": {"Vzz_1e21_V_per_m2": 0.1, "asymmetry": 0.0, "isotope": "25Mg", "quadrupole_coupling_size_MHz": 0.485, "highest_NQR_line_MHz": 0.146}, "Cu1": {"Vzz_1e21_V_per_m2": -0.38, "asymmetry": 0.0, "Vzz_axis": "along c", "isotope": "63Cu", "quadrupole_coupling_size_MHz": 2.03, "highest_NQR_line_MHz": 1.02}, "Cu2": {"Vzz_1e21_V_per_m2": -0.6, "asymmetry": 0.0, "Vzz_axis": "along c", "isotope": "63Cu", "quadrupole_coupling_size_MHz": 3.2, "highest_NQR_line_MHz": 1.6}, "Cu3": {"Vzz_1e21_V_per_m2": -0.25, "asymmetry": 0.0, "Vzz_axis": "along c", "isotope": "63Cu", "quadrupole_coupling_size_MHz": 1.34, "highest_NQR_line_MHz": 0.67}}}, "ground_state": {"method": "r²SCAN", "program": "dft", "energy_above_hull_meV_per_atom": 65, "magnetic_order": "none"}, "notes_on_the_results": {"notes": ["At Cu1, a coarser mesh of k-points changes the gradient by 10%.", "At Cu2, a coarser mesh of k-points changes the gradient by 8%.", "At Cu3, a coarser mesh of k-points changes the gradient by 22%.", "By Löwdin's projections, Cu1's d orbitals hold 9.86 electrons, and dxy + dx²−y² − (dxz + dyz)/2 − dz² is 0.00, with z along the axis of Vzz; Cu2's d orbitals hold 9.76 electrons, and dxy + dx²−y² − (dxz + dyz)/2 − dz² is −0.01, with z along the axis of Vzz; Cu3's d orbitals hold 9.87 electrons, and dxy + dx²−y² − (dxz + dyz)/2 − dz² is 0.00, with z along the axis of Vzz. These counts move charge from anions to cations, so they compare only between sites with like neighbours, and to about 0.03 electron. A positive imbalance makes Vzz more positive, but uneven p orbitals, which aren't counted, often outweigh it.", "At Sc, Mg1 and Mg2, a coarser mesh of k-points may change the gradient by up to a quarter, or by 0.04 × 10²¹ V/m² where it is small."]}, "run_times": {"this_property": ["r²SCAN single point with electric field gradients (10 atoms, 2,592 k-points): 19 s on 16 vCPUs (AMD EPYC).", "r²SCAN single point with electric field gradients (10 atoms, 1,176 k-points): 45 s on 4 vCPUs (Intel Xeon).", "r²SCAN single point (10 atoms, 576 k-points): 28 s on 4 vCPUs (AMD EPYC).", "Together these used 9.9 vCPU-minutes."]}}